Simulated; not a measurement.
{"formula": "La12Rh2Ir5", "space_group": "C2/m", "property": "plasma frequency and Fermi velocity", "method": {"name": "r²SCAN", "program": "The DFT code and BoltzTraP2 26.3.1", "known_error": "In our tests on 28 metals, its plasma frequencies missed the measured ones by 13% in the median and were mostly too high, most of all in the magnets Fe and FeSn, at 1.7 and 2.6 times the measured."}, "notes": ["BoltzTraP2 interpolated the bands from 2240 irreducible k-points. The sums over the Fermi surface are at 300 K, without spin–orbit coupling. The plasma frequency is Drude's, unscreened. All electrons are taken to have one mean free path λ, which isn't calculated. Correlations that make electrons heavier are left out."], "structure": {"cell": {"a": 15.443, "b": 7.838, "c": 10.077, "beta": 107.48}, "sites": [["La", "4i", 0.0751, 0, 0.8256], ["La", "4i", 0.4771, 0, 0.1782], ["La", "8j", 0.1337, 0.2476, 0.5183], ["La", "8j", 0.1862, 0.2577, 0.1428], ["Rh", "4g", 0, 0.2101, 0], ["Ir", "2c", 0, 0, 0.5], ["Ir", "4i", 0.2795, 0, 0.0511], ["Ir", "4i", 0.3002, 0, 0.6262]], "relaxed_in": "r²SCAN", "starting_structure": "a calculated one from the Alexandria database"}, "values": {"plasma_frequency_eV": 1.75, "rms_fermi_velocity_1e5_m_per_s": 2.11, "resistivity_times_mean_free_path_1e-16_ohm_m2": 36.5, "lowest_plasma_frequency_eV": 1.62, "highest_plasma_frequency_eV": 1.87, "resistivity_times_mean_free_path_along_best_axis_1e-16_ohm_m2": 32.3, "resistivity_times_mean_free_path_along_worst_axis_1e-16_ohm_m2": 40.3}, "ground_state": {"method": "r²SCAN", "program": "dft", "energy_above_hull_meV_per_atom": 67, "magnetic_order": "none"}, "notes_on_the_results": {"notes": ["The plasma frequency is 1.87 eV at 6° from the normal to the bc plane, 1.73 at 6° from c and 1.62 along b, with a root mean square of 1.75. On their own k-mesh, these sums have 0.80 states per eV and atom at the Fermi level.", "The resistivity times λ is 32.3 × 10⁻¹⁶ Ω m² at 7° from the normal to the bc plane, 37.8 at 7° from c and 40.3 along b, with a harmonic mean of 36.5."]}, "run_times": {"this_property": ["r²SCAN single point with band energies, 12 runs (19 atoms, 96 k-points): from 59 s (bands at 44 k-points) to 3.5 min (bands at 747 k-points) on 16 vCPUs (Intel Xeon), summing to 25 min.", "BoltzTraP2, band interpolation and Boltzmann transport, 5 runs (19 atoms): from 2 s (10 bands, 128 irreducible k-points) to 21 s (10 bands, 2,240 irreducible k-points) on 4 vCPUs, summing to 33 s.", "Together these used 6.7 vCPU-hours."]}}